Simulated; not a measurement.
{"formula": "Ta2MnAl3", "space_group": "R-3m", "property": "relaxed structure and formation energy", "method": {"name": "r²SCAN", "program": "dft", "known_error": "On magnetic metals in our tests, it missed measured formation enthalpies by 0.08 eV per atom and volumes by 2% on average. Its competing phases and elements may have used any of our builds. Put on one zero, their energies agreed within 0.13 meV per atom in nine of ten, but about one magnetic run in fifty ended in another state."}, "notes": ["A learned potential took the relaxation's first steps, and DFT finished it. No distortion of lower symmetry was looked for, except any that an order of spins or orbitals brings, so the crystal may be unstable against one.", "In our tests the cohesive energies of 22 transition metals missed by 0.4 eV per atom on average, and a compound carries its elements' errors in proportion.", "The states at the Fermi level are averaged over about 0.1 eV.", "The formation energy is relative to bcc Ta, antiferromagnetic δ-Mn (lower in r²SCAN than its usual form) and fcc Al.", "Our list of phases has no other structure of this formula, so none was compared.", "r²SCAN can give a metal moments that are too large, or that the real one lacks, and can choose the wrong order."], "caution": "Some of these results are doubtful; see the notes after them.", "structure": {"cell": {"a": 5.083, "c": 12.246}, "sites": [["Ta", "6c", 0, 0, 0.3752], ["Mn", "3a", 0, 0, 0], ["Al", "9d", 0.5, 0, 0.5]], "relaxed_in": "r²SCAN", "before_relaxation": {"source": "a calculated one from the Alexandria database", "space_group": "R-3m", "cell": {"a": 5.098, "c": 12.167}, "sites": [["Ta", "6c", 0, 0, 0.3756], ["Mn", "3a", 0, 0, 0], ["Al", "9d", 0.5, 0, 0.5]]}}, "values": {"formation_energy_eV_per_atom": -0.365, "energy_above_hull_meV_per_atom": 0, "cohesive_energy_eV_per_atom": 5.35, "band_gap_eV": 0.0, "states_at_fermi_level_per_eV_per_atom": 0.5, "unenhanced_sommerfeld_coefficient_mJ_per_K2_per_mol_of_atoms": 1.17, "density_g_per_cm3": 9.05, "volume_Å3_per_atom": 15.22, "magnetic_order": "antiferromagnetic", "kind_of_order_is_decided_in_this_method": true, "net_moment_μB_per_formula_unit": 0.0, "formation_energy_with_spin_orbit_eV_per_atom": -0.368, "band_gap_with_spin_orbit_eV": 0.0, "states_at_fermi_level_with_spin_orbit_per_eV_per_atom": 0.49, "dimensions_of_bonding": 3, "is_polar": false, "nearest_neighbours_Å": {"Mn–Al": 2.51, "Ta–Al": 2.95}, "neighbours": {"Ta": "9 Al (3 at 2.95 and 6 at 2.97 Å), 3 Mn at 2.98 Å and 4 Ta (1 at 3.06 and 3 at 3.11 Å)", "Mn": "6 Al at 2.51 Å and 6 Ta at 2.98 Å [icosahedron]", "Al": "2 Mn at 2.51 Å, 4 Al at 2.54 Å and 6 Ta (2 at 2.95 and 4 at 2.97 Å) [icosahedron]"}, "lowest_mixture_of_other_formulas": [{"formula": "TaMnAl", "space_group": "Imma", "share_of_atoms": 0.5, "formation_energy_eV_per_atom": -0.312, "structure_is_from": "Alexandria"}, {"formula": "TaAl3", "space_group": "I4/mmm", "share_of_atoms": 0.4, "formation_energy_eV_per_atom": -0.369, "structure_is_from": "the Materials Project"}, {"formula": "Ta2Al", "space_group": "P4_2/mnm", "share_of_atoms": 0.1, "formation_energy_eV_per_atom": -0.302, "structure_is_from": "the Materials Project"}], "energy_above_that_mixture_meV_per_atom": -31}, "notes_on_the_results": {"notes": ["The values with spin–orbit coupling rest on a further run, with no atom moved and the spins started along c. All the others leave it out. The coupling's change in the states at the Fermi level is only rough, above all near a band's edge, since its tetrahedra aren't corrected for the bands' curvature.", "The hull is built from a list of measured and predicted phases of these elements, in the same method. Most of those were relaxed by a learned potential and then loosely by DFT, which in a few left the potential's cell as it was. Where a further search of such a phase's structure and magnetic order ended lower and lowers the hull, that result counts.", "The relaxed crystal is itself among the listed phases, one from Alexandria.", "In its magnetic order, a distortion shifts atoms by up to 0.01 Å, which is averaged out in the structure that is given."]}, "run_times": {"relaxation_and_ground_state": ["The learned potential PET-OMat, first guess at the structure, which DFT may not use (6 atoms): 12 s on 4 vCPUs (AMD EPYC).", "r²SCAN single point, 5 runs: from 5 s (6 atoms, 5×5×5 k-mesh, spin-polarised) to 18 s (12 atoms, 256 k-points, spin-polarised, light settings) on 4 vCPUs (AMD EPYC), summing to 56 s.", "r²SCAN single point, 7 runs (spin-polarised): from 10 s (12 atoms, 256 k-points, light settings) to 30 s (24 atoms, 256 k-points) on 16 vCPUs (AMD EPYC), summing to 2.4 min.", "r²SCAN relaxation, 3 runs (spin-polarised): from 10 s (6 atoms, 432 k-points, 6 steps) to 28 s (24 atoms, 108 k-points, 5 steps) on 16 vCPUs (AMD EPYC), summing to 54 s.", "r²SCAN single point with band energies (24 atoms, 256 k-points, bands at 200 k-points, spin-polarised): 75 s on 16 vCPUs (AMD EPYC).", "r²SCAN single point with density of states (24 atoms, 72 k-points, 576-point k-mesh for the density of states, spin-polarised): 26 s on 16 vCPUs (AMD EPYC).", "r²SCAN+SOC single point with density of states (24 atoms, 72 k-points, 576-point k-mesh for the density of states): 18 min on 16 vCPUs (AMD EPYC).", "Together these used 6.1 vCPU-hours."]}}